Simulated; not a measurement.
{"series": "Films of LuRu (space group Pm-3m) with diffuse faces", "what_changes": "the face and the current's direction", "about": "These values are gathered from the members' own records, and the series may have further members that aren't given here. A pair of members is compared in the methods that have both. The methods disagree on it if two put it in opposite orders, each by more than any stated margin, and it's otherwise too close to tell if one is within that margin. Signs are counted likewise. A percentage is null where the mean size is within the margin. Agreement between methods doesn't show that they're right.", "quantities": [{"quantity": "the resistivity at 10 nm and 295 K, in µΩ cm", "methods_and_checks": ["Plane-wave PAW DFT, on perfect crystals, each at its functional's own 0 K lattice. Each film or square line is a flawless single crystal at 295 K, with the bulk's bands, and with walls that are assumed to scatter every electron diffusely. Grain boundaries, liners, surface states and confinement are left out, so the narrowest widths only show that model's limit. It's solved in the relaxation-time approximation, in which each state takes the transport time of the nearest patch of the Fermi surface in the bulk's full Boltzmann solution for scattering by phonons. A mean is over 192 evenly spread orientations, as for long grains in series. This model passed its lab check on elemental metals' films. With diffuse faces the main method differed from 16 measured rises in resistivity of thin single-crystal films, of 6 elemental metals and nearly all from one laboratory, by 39% on average (12 too low), where our limit for passing is 50%, and gave about half of the one magnet's. It differed from 12 less certain values by a factor of 1.5 on average. An earlier study of this model missed a stricter limit on more films. Lines are unchecked. No compound has a firm check. The indices count a conventional cell whose a, b and c are 3.31, 3.31 and 3.31 Å."], "members": [{"member": "(001), with the current along [100]", "r²SCAN": 9.24, "PBEsol": 11.5, "RPBE": 11.9, "r²SCAN with spin–orbit coupling": 9.92}, {"member": "(001), with the current at right angles to [100]", "r²SCAN": 9.24, "PBEsol": 11.5, "RPBE": 11.9, "r²SCAN with spin–orbit coupling": 9.92}, {"member": "(110), with the current along [001]", "r²SCAN": 9.6, "PBEsol": 11.8, "RPBE": 12.2, "r²SCAN with spin–orbit coupling": 10.3}, {"member": "(110), with the current at right angles to [001]", "r²SCAN": 12.5, "PBEsol": 14.1, "RPBE": 15.2, "r²SCAN with spin–orbit coupling": 13.1}, {"member": "(111), with the current along [10-1]", "r²SCAN": 11.6, "PBEsol": 13.3, "RPBE": 14.3, "r²SCAN with spin–orbit coupling": 12.2}, {"member": "(111), with the current at right angles to [10-1]", "r²SCAN": 11.6, "PBEsol": 13.3, "RPBE": 14.3, "r²SCAN with spin–orbit coupling": 12.2}], "agreement": {"margin": 0.1, "all methods": {"on_each_member's_sign": {"agree": 6, "disagree": 0}, "on_each_pair's_order": {"agree": 13, "disagree": 0, "too_close_to_tell": 2}}, "PBEsol against r²SCAN": {"on_each_member's_sign": {"agree": 6, "disagree": 0}, "on_each_pair's_order": {"agree": 13, "disagree": 0, "too_close_to_tell": 2}, "mean_difference": 1.95, "mean_absolute_difference_as_percent_of_the_mean_size": 18.4, "mean_absolute_difference_in_changes_between_members_as_percent_of_their_mean_size": 21.6}, "RPBE against r²SCAN": {"on_each_member's_sign": {"agree": 6, "disagree": 0}, "on_each_pair's_order": {"agree": 13, "disagree": 0, "too_close_to_tell": 2}, "mean_difference": 2.67, "mean_absolute_difference_as_percent_of_the_mean_size": 25.1, "mean_absolute_difference_in_changes_between_members_as_percent_of_their_mean_size": 2.6}, "r²SCAN with spin–orbit coupling against r²SCAN": {"on_each_member's_sign": {"agree": 6, "disagree": 0}, "on_each_pair's_order": {"agree": 13, "disagree": 0, "too_close_to_tell": 2}, "mean_difference": 0.643, "mean_absolute_difference_as_percent_of_the_mean_size": 6.1, "mean_absolute_difference_in_changes_between_members_as_percent_of_their_mean_size": 3.2}}}]}